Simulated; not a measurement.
{"formula": "Ir2Zn2Ga", "space_group": "P4/mbm", "property": "electric field gradients and quadrupole couplings", "method": {"name": "r²SCAN", "program": "dft", "known_error": "These runs use's own PAW data, which differ from the ground state's."}, "notes": ["The gradients are for atoms at rest. Vzz is the tensor's principal value of largest size. A coupling is the size of eQVzz/h, for the isotope's tabulated quadrupole moment Q (Stone, IAEA, INDC(NDS)-0833, 2021).", "Spin–orbit coupling is left out, which can move the gradients at and beside Ir. In our tests it moved some heavy elements' by next to nothing, and Bi's in Bi₂Se₃ by over half."], "caution": "Some of these results are doubtful; see the notes after them.", "structure": {"cell": {"a": 6.288, "c": 3.867}, "sites": [["Ir", "4g", 0.1451, 0.6451, 0], ["Zn", "4h", 0.345, 0.845, 0.5], ["Ga", "2a", 0, 0, 0]], "relaxed_in": "r²SCAN", "starting_structure": "a calculated one from the Alexandria database"}, "values": {"sites": {"Ir": {"Vzz_1e21_V_per_m2": -0.67, "asymmetry": 0.73, "Vzz_axis": "at right angles to c (towards a neighbouring Ir)", "isotope": "191Ir", "quadrupole_coupling_size_MHz": 13.2, "highest_NQR_line_MHz": 7.14}, "Zn": {"Vzz_1e21_V_per_m2": 6.51, "asymmetry": 0.81, "isotope": "67Zn", "quadrupole_coupling_size_MHz": 19.2, "highest_NQR_line_MHz": 5.24}, "Ga": {"Vzz_1e21_V_per_m2": 20.5, "asymmetry": 0.0, "isotope": "69Ga", "quadrupole_coupling_size_MHz": 84.7, "highest_NQR_line_MHz": 42.4}}}, "ground_state": {"method": "r²SCAN", "program": "dft", "energy_above_hull_meV_per_atom": 95, "magnetic_order": "none"}, "notes_on_the_results": {"notes": ["By Löwdin's projections in the DFT code, Ir's d orbitals hold 8.39 electrons, and dxy + dx²−y² − (dxz + dyz)/2 − dz² is +0.17, with z along the axis of Vzz. These counts move charge from anions to cations, so they compare only between sites with like neighbours, and to about 0.03 electron. A positive imbalance makes Vzz more positive, but uneven p orbitals, which aren't counted, often outweigh it.", "The gradient at Ir is less sure than the known error says.", "At Zn and Ga, a coarser mesh of k-points may change the gradient by up to a quarter, or by 0.04 × 10²¹ V/m² where it is small.", "Where the asymmetry is near 1, Vzz's sign and axis say little."]}, "run_times": {"this_property": ["r²SCAN single point with electric field gradients (10 atoms, 2,430 k-points): 29 s on 4 vCPUs (Intel Xeon).", "r²SCAN single point with electric field gradients on a coarser k-mesh as a check (10 atoms, 1,176 k-points): 65 s on 4 vCPUs (Intel Xeon).", "r²SCAN single point (10 atoms, 576 k-points): 20 s on 4 vCPUs (AMD EPYC).", "Together these used 7.6 vCPU-minutes."]}}